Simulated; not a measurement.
{"formula": "Sc3IrIn2", "space_group": "Cmmm", "property": "relaxed structure and formation energy", "method": {"name": "r²SCAN", "program": "dft", "known_error": "On alloys and other crystals with few anions or none in our tests, it missed measured formation enthalpies by 0.05 eV per atom and volumes by 1.5% on average. Its competing phases and elements may have used any of our builds. Put on one zero, their energies agreed within 0.13 meV per atom in nine of ten, but about one magnetic run in fifty ended in another state."}, "notes": ["The values with spin–orbit coupling rest on a further run, with no atom moved. All the others leave it out.", "The hull is built from a list of measured and predicted phases of these elements, in the same method. Most of those were relaxed by a learned potential and then loosely by DFT, which in a few left the potential's cell as it was.", "In our tests the cohesive energies of 22 transition metals missed by 0.4 eV per atom on average, and a compound carries its elements' errors in proportion.", "The states at the Fermi level are averaged over about 0.1 eV.", "A label such as Sc1 counts that element's sites, in the structure's order.", "The formation energy is relative to hcp Sc (ferromagnetic in r²SCAN, unlike the real metal; the moments lower that metal by about 40 meV per Sc atom), fcc Ir and tetragonal In.", "Our list of phases has no other structure of this formula, so none was compared."], "structure": {"cell": {"a": 4.805, "b": 14.649, "c": 6.943}, "sites": [["Sc", "4k", 0, 0, 0.2384], ["Sc", "8n", 0, 0.3239, 0.2177], ["Ir", "4i", 0, 0.1478, 0], ["In", "2b", 0.5, 0, 0], ["In", "2c", 0.5, 0, 0.5], ["In", "4j", 0, 0.1645, 0.5]], "relaxed_in": "r²SCAN", "before_relaxation": {"source": "a calculated one from the Alexandria database", "space_group": "Cmmm", "cell": {"a": 4.818, "b": 14.638, "c": 7.014}, "sites": [["Sc", "4k", 0, 0, 0.2383], ["Sc", "8n", 0, 0.3237, 0.2177], ["Ir", "4i", 0, 0.1492, 0], ["In", "2b", 0.5, 0, 0], ["In", "2c", 0.5, 0, 0.5], ["In", "4j", 0, 0.1648, 0.5]]}}, "values": {"formation_energy_eV_per_atom": -0.696, "energy_above_hull_meV_per_atom": 52, "cohesive_energy_eV_per_atom": 4.7, "band_gap_eV": 0.0, "states_at_fermi_level_per_eV_per_atom": 0.5, "unenhanced_sommerfeld_coefficient_mJ_per_K2_per_mol_of_atoms": 1.17, "density_g_per_cm3": 7.57, "volume_Å3_per_atom": 20.36, "magnetic_order": "none", "formation_energy_with_spin_orbit_eV_per_atom": -0.693, "band_gap_with_spin_orbit_eV": 0.0, "states_at_fermi_level_with_spin_orbit_per_eV_per_atom": 0.5, "dimensions_of_bonding": 3, "is_polar": false, "nearest_neighbours_Å": {"Sc–Ir": 2.72, "Sc–In": 2.92}, "neighbours": {"Sc1": "2 Ir at 2.72 Å, 6 In (2 at 2.92, 2 at 3.01 and 2 at 3.02 Å) and 6 Sc (1 at 3.31, 4 at 3.53 and 1 at 3.63 Å)", "Sc2": "3 Ir (2 at 2.87 and 1 at 2.99 Å), 5 In at 2.99 to 3.24 Å and 5 Sc (1 at 3.02, 2 at 3.23 and 2 at 3.53 Å)", "Ir": "8 Sc (2 at 2.72, 4 at 2.87 and 2 at 2.99 Å) and 4 In (2 at 3.23 and 2 at 3.48 Å)", "In1": "8 Sc (4 at 2.92 and 4 at 2.99 Å), 4 Ir at 3.23 Å and 2 In at 3.47 Å", "In2": "8 Sc (4 at 3.01 and 4 at 3.24 Å) and 6 In (4 at 3.40 and 2 at 3.47 Å)", "In3": "8 Sc (2 at 3.02, 2 at 3.05 and 4 at 3.11 Å), 4 In (2 at 3.40 and 2 at 3.47 Å) and 2 Ir at 3.48 Å"}, "shortest_distances_of_other_pairs_Å": {"Ir–Ir": 3.84}, "lowest_mixture_of_other_formulas": [{"formula": "ScIn", "space_group": "P4/mmm", "share_of_atoms": 0.5, "formation_energy_eV_per_atom": -0.556, "structure_is_from": "the Materials Project"}, {"formula": "Sc3Ir2In", "space_group": "P4/mmm", "share_of_atoms": 0.5, "formation_energy_eV_per_atom": -0.94, "structure_is_from": "Alexandria"}], "energy_above_that_mixture_meV_per_atom": 52}, "notes_on_the_results": {"notes": ["DFT reaches this structure both by itself and after a learned potential has taken the relaxation's first steps. No distortion of lower symmetry was looked for, except any that an order of spins or orbitals brings, so the crystal may be unstable against one.", "No lower state came from starting with parallel or opposed spins."]}, "run_times": {"relaxation_and_ground_state": ["The learned potential PET-MAD, first guess at the structure, which DFT may not use (12 atoms): 22 s on 4 vCPUs (AMD EPYC).", "r²SCAN single point, 9 runs (12 atoms): from 13 s (160 k-points, light settings) to 34 s (144 k-points, spin-polarised, light settings) on 4 vCPUs (AMD EPYC), summing to 3.3 min.", "r²SCAN single point, 4 runs (24 atoms, spin-polarised, light settings): from 17 s to 33 s (both of those: 72 k-points) on 16 vCPUs (AMD EPYC), summing to 95 s.", "r²SCAN relaxation, 2 runs (12 atoms): 15 s (160 k-points, 6 steps) and 36 s (144 k-points, 14 steps) on 16 vCPUs (AMD EPYC).", "r²SCAN relaxation (12 atoms, 72 k-points, 6 steps): 22 s on 4 vCPUs (AMD EPYC).", "r²SCAN single point with band energies (12 atoms, 192 k-points, bands at 190 k-points): 14 s on 16 vCPUs (AMD EPYC).", "r²SCAN single point with density of states (12 atoms, 72 k-points, 576-point k-mesh for the density of states): 13 s on 16 vCPUs (AMD EPYC).", "r²SCAN+SOC single point with density of states (12 atoms, 72 k-points, 576-point k-mesh for the density of states): 40 s on 16 vCPUs (AMD EPYC).", "Together these used 73 vCPU-minutes."]}}